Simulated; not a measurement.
{"formula": "Ca6Ag5Au", "space_group": "Cmmm", "property": "plasma frequency and Fermi velocity", "method": {"name": "r²SCAN", "program": "The DFT code and BoltzTraP2 26.3.1", "known_error": "In our tests on 28 metals, its plasma frequencies missed the measured ones by 13% in the median and were mostly too high, most of all in the magnets Fe and FeSn, at 1.7 and 2.6 times the measured."}, "notes": ["BoltzTraP2 interpolated the bands from 5941 irreducible k-points. The sums over the Fermi surface are at 300 K, without spin–orbit coupling. The plasma frequency is Drude's, unscreened. All electrons are taken to have one mean free path λ, which isn't calculated. Correlations that make electrons heavier are left out."], "values": {"plasma_frequency_eV": 5.77, "rms_fermi_velocity_1e5_m_per_s": 6.46, "resistivity_times_mean_free_path_1e-16_ohm_m2": 10.5, "lowest_plasma_frequency_eV": 5.73, "highest_plasma_frequency_eV": 5.81, "resistivity_times_mean_free_path_along_best_axis_1e-16_ohm_m2": 10.4, "resistivity_times_mean_free_path_along_worst_axis_1e-16_ohm_m2": 10.7}, "structure": {"cell": {"a": 5.199, "b": 15.61, "c": 7.307}, "sites": [["Ca", "4k", 0, 0, 0.2558], ["Ca", "8n", 0, 0.3362, 0.2522], ["Ag", "2b", 0.5, 0, 0], ["Ag", "4i", 0, 0.1672, 0], ["Ag", "4j", 0, 0.1718, 0.5], ["Au", "2c", 0.5, 0, 0.5]], "relaxed_in": "r²SCAN", "starting_structure": "a calculated one from the Alexandria database"}, "ground_state": {"method": "r²SCAN", "program": "dft", "energy_above_hull_meV_per_atom": 28, "magnetic_order": "none"}, "notes_on_the_results": {"notes": ["The plasma frequency is 5.81 eV along a, 5.78 along c and 5.73 along b, with a root mean square of 5.77. On their own k-mesh, these sums have 0.75 states per eV and atom at the Fermi level.", "The resistivity times λ is 10.4 × 10⁻¹⁶ Ω m² along a, 10.5 along c and 10.7 along b, with a harmonic mean of 10.5."]}, "run_times": {"this_property": ["r²SCAN single point with band energies, 19 runs (12 atoms, 144 k-points): from 10 s (bands at 60 k-points) to 43 s (bands at 849 k-points) on 16 vCPUs (AMD EPYC), summing to 9.3 min.", "BoltzTraP2, band interpolation and Boltzmann transport, 5 runs (12 atoms, 7 bands): from 13 s (60 irreducible k-points) to 43 s (2,169 irreducible k-points) on 4 vCPUs (Intel Xeon), summing to 1.8 min.", "BoltzTraP2, band interpolation and Boltzmann transport (12 atoms, 7 bands, 5,941 irreducible k-points): 3.4 min on 32 vCPUs (AMD EPYC).", "Together these used 4.4 vCPU-hours."]}}